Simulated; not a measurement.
{"formula": "CuZn2AlS4", "space_group": "I-42m", "property": "point defect", "of": {"defect": "Mg on Cu's site"}, "method": {"name": "r²SCAN supercell at one k-point, searched from several starting structures in PBEsol, corrected for its size, and set against HSE06's band edges", "program": "VASP 6.6.1, with our DFT code for the band edges and the permittivity, and pydefect 0.10.1 for the correction", "known_error": "Twenty donors' levels were 0.15 eV from measured ones on average, but the seven deeper than 0.1 eV were 0.4 off and the worst 1.4; formation energies were 0.5 eV off for Schottky and Frenkel pairs, nearly all in halides, and a like calculation of neutral oxygen vacancies was 0.8 eV off."}, "notes": ["Charges from +1 to −1 were calculated, in a supercell of 48 atoms whose images lie 10.0 Å apart. There, at one mean-value k-point, away from Γ, VASP relaxed ten defect structures with PBEsol, and then, with r²SCAN, the best at each charge that the defect held. A relaxation stops, often at its first step in the second functional, once it is predicted to gain under 4 meV more in the first or 8 meV in the second, and that gain is counted. One that runs out of steps may have up to 50 meV left. The size correction (after Kumagai and Oba) uses a static permittivity of 8.3.", "The remaining notes are on the crystal's structure and ground state.", "r²SCAN puts Cu's and Ag's filled d levels too high, so such a compound's gap is typically 0.6 to 1.1 eV too narrow, and can close."], "caution": "Some of these results are doubtful; see the notes after them.", "values": {"host_band_gap_eV": 3.08, "stable_charges": [1, -1], "further_charges_may_be_stable": true, "transition_levels": [{"charges": "+1/-1", "above_valence_band_eV": 2.99, "below_conduction_band_eV": 0.09}], "formation_energy_with_fermi_level_at_valence_band_top_eV": {"+1": -1.04, "-1": 4.94}, "formation_energy_with_fermi_level_in_mid_gap_eV": 0.5, "growth_for_these_energies": {"favours_the_defect": "most", "chemical_potentials_from_elements_at_0_K_eV": {"Mg": -2.05, "Cu": 0.0}, "in_equilibrium_with": ["elemental Cu", "solid ZnS from the Materials Project", "solid MgS from the Materials Project", "solid ZnAl₂S₄ from the Materials Project"]}}, "structure": {"cell": {"a": 5.343, "c": 10.63}, "sites": [["Cu", "2a", 0, 0, 0], ["Zn", "4d", 0, 0.5, 0.25], ["Al", "2b", 0, 0, 0.5], ["S", "8i", 0.2463, 0.2463, 0.3786]], "relaxed_in": "r²SCAN", "starting_structure": "a calculated one, made by putting other elements into a structure from the Materials Project or the Crystallography Open Database and relaxing it with the learned potential PET-OMat"}, "ground_state": {"method": "r²SCAN", "program": "our DFT code", "energy_above_hull_meV_per_atom": 1, "magnetic_order": "none"}, "notes_on_the_results": {"notes": ["Aligned by the mean electrostatic potential, HSE06's valence-band top lies 0.75 eV below r²SCAN's, and its conduction-band bottom 0.12 eV above r²SCAN's, whose gap is 2.21 eV with the supercell's settings. Unless it is said below, a deep level stays put while those edges move, so its depth changes by that edge's shift.", "The level (+1/−1) takes more than one electron at once, but there the charge 0 lies 0.04 eV higher by a hydrogen-like estimate, so near that a negative U isn't shown.", "At a charge of +1, it has 4 S at 2.41 Å, where Cu had 4 S at 2.31 Å. At a charge of −1, it has 4 S at 2.41 to 2.52 Å and 1 Zn at 2.81 Å, where Cu had 4 S at 2.31 Å, and lies 0.3 Å off the site, and one Zn atom has moved 1.0 Å towards the defect's site.", "With the Fermi level less than 1.04 eV above the valence-band top its energy is below zero, so it would form until it had pushed the Fermi level back.", "The level (+1/−1) lies so near the conduction-band bottom that the charge −1 may not be stable. This Mg has its usual valence at a charge of +1, so at −1 the last electrons may be trapped on the host's atoms beside it, or lie in its own 3s shell. Only the nearest neighbours are listed, so longer bonds may be left out. HSE06 often makes so wide a gap too narrow, by a few tenths of an eV or, in the widest, by over 2 eV, so levels may lie further from one edge or both than is given, and one just inside the true gap may be missed. The edges' error also passes into the formation energies of charged states, and of those with a shallow or localised carrier."]}, "run_times": {"this_property": ["Our DFT code, r²SCAN single point (8 atoms, 75 k-points): 4 s on 4 vCPUs (AMD EPYC).", "Our DFT code, HSE06 single point (8 atoms, 75 k-points): 24 s on 16 vCPUs (AMD EPYC).", "Our DFT code, r²SCAN single point with band energies (8 atoms, 147 k-points, bands at 4 k-points): 7 s on 4 vCPUs (AMD EPYC).", "Our DFT code, r²SCAN DFPT Γ-point phonons, permittivity and Born charges with their ground state (8 atoms, 5×5×5 k-mesh, further k-points of its own for the field's response): 45 s on 4 vCPUs (AMD EPYC 9R45).", "pydefect, finite-size charge corrections, 9 runs: 2 to 3 s each on 4 vCPUs (AMD EPYC), summing to 21 s.", "Its runs, timed or not, include those on the perfect crystal, and any on an element, but not those behind its hull of competing phases."]}}